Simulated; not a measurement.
{"material": "amorphous Mg₅₀Si₅₀ oxide", "family": "silicate glasses and oxynitrides", "design": {"base": "Si", "second": "Mg", "second_percent": 50, "third": null, "third_percent": 0, "fourth": null, "fourth_percent": 0, "nitrogen": 0}, "nominal_atomic_percent": {"Mg": 20.0, "O": 60.0, "Si": 20.0}, "method": "One cell of this glass, which learned potentials quenched from the melt and DFT then relaxed. One cell's values scatter about the glass's. Springs kept the hot anions from pairing. So fast a quench leaves more disorder than a real glass has, and the composition may really crystallise or unmix. VASP then calculated the cells in r²SCAN+rVV10 at one k-point, without spin. A cell counts as relaxed if no force is over 0.15 eV/Å. A learned potential proposes how the ions follow a strain or a field, and directions in which it slides are pinned. That can leave one cell's modulus a fifth too high. The moduli are Voigt's averages, an upper bound. Neighbours are counted within 1.32 times the cation's usual distance to its three nearest anions, and their means are over the cations. The mean bond length averages each kind of bond's median. The formation energy is from the elements' crystals and molecules, whose runs had their own cutoff and k-meshes, with no correction. The electrons' responses are plain r²SCAN's. The spectrum is of independent electrons on a finer mesh, with the empty bands raised by HSE06's shift. Tauc's line is fitted where α is 30,000 to 200,000 per cm, and no gap is given where it ends well below the cells' lowest transitions. The index is at 633 nm, from ε∞ in a finite field, with that spectrum's dispersion.", "check_against_measurements": {"summary": "Against measurements on dense films and bulk glasses of oxides and oxynitrides, this method's mean error, and its root-mean-square error in a change, were: density 1% low and 5% (45 cases); Young's modulus 18% low and 21% (29 cases); index 1% high and 3% (34 cases); dielectric constant κ 3% low and 37% (76 cases); Tauc gap 13% low and 23% (31 cases, and 1 with no value). Over amorphous materials of all sorts, they were 1% high and 2% for 50 bond lengths, and 1% high and 13% for 53 coordination numbers. No formation energy or thermal conductivity was compared.", "properties": {"density": {"bar": "met", "least_change_taken_as_resolved": "12%"}, "Young's modulus": {"bar": "missed, with an error in a change of 21% (23% among films), against a bar of 11% and 64% for predicting no change", "least_change_taken_as_resolved": "26%"}, "refractive index": {"bar": "missed, with an error in a change of 4.1% among films, against a bar of 3.5% and 19% for predicting no change", "least_change_taken_as_resolved": "7%"}, "dielectric constant κ": {"bar": "missed, with an error in a change of 37% (45% among films), against a bar of 15% and 90% for predicting no change", "least_change_taken_as_resolved": "45%"}, "Tauc gap": {"bar": "missed, with an error in a change of 23%, against a bar of 9% and 39% for predicting no change", "least_change_taken_as_resolved": "26%"}, "mean bond length": {"bar": "missed, with an error in a change of 2.7% among films, against a bar of 2% and 22% for predicting no change", "least_change_taken_as_resolved": "4%"}, "mean coordination number": {"bar": "missed, with an error in a change of 13% (15% among films), against a bar of 10% and 69% for predicting no change", "least_change_taken_as_resolved": "17%"}}}, "atoms_in_the_cell": {"Mg": 20, "O": 60, "Si": 20}, "density_g_per_cm3": 2.784, "youngs_modulus_gpa": 90.11, "mean_coordination": 4.4, "mean_bond_length_angstrom": 1.839, "formation_energy_ev_per_atom": -2.99, "bulk_modulus_gpa": 53.306, "shear_modulus_gpa": 36.983, "failures": [], "structure_from_the_learned_potential": {"cubic_cell_side_angstrom": 10.649, "positions_angstrom": {"Mg": [[1.928, 9.791, 0.81], [2.618, 1.855, 0.17], [6.244, 7.786, 7.66], [7.715, 6.777, 5.42], [5.374, 2.011, 1.794], [10.412, 7.689, 0.621], [4.94, 2.086, 8.144], [6.042, 7.7, 1.806], [7.182, 10.127, 5.537], [4.721, 7.851, 5.11], [0.652, 4.64, 0.904], [2.957, 9.182, 8.161], [5.678, 1.748, 5.078], [8.441, 8.909, 3.036], [9.231, 5.023, 7.454], [3.425, 6.93, 2.407], [7.902, 2.86, 10.395], [8.006, 2.519, 2.647], [6.12, 4.604, 3.552], [4.167, 6.648, 9.227]], "O": [[1.231, 3.253, 10.211], [3.331, 2.545, 9.038], [1.232, 2.666, 7.474], [5.957, 0.002, 4.131], [2.397, 7.436, 8.698], [0.777, 10.109, 3.984], [6.55, 8.325, 5.84], [2.022, 0.124, 6.884], [7.363, 9.191, 1.489], [7.242, 1.274, 1.215], [6.162, 5.514, 5.307], [5.369, 6.048, 7.75], [6.721, 6.277, 0.202], [10.165, 8.49, 2.351], [1.374, 5.142, 5.339], [9.539, 2.759, 1.108], [3.507, 6.45, 4.431], [2.04, 8.433, 2.273], [1.074, 0.894, 1.161], [0.734, 7.6, 4.58], [9.449, 9.142, 8.097], [6.133, 2.688, 3.487], [6.91, 2.12, 8.812], [8.557, 4.714, 9.516], [6.376, 3.701, 0.81], [4.447, 0.194, 1.874], [9.506, 5.918, 5.639], [6.004, 10.286, 10.225], [8.753, 3.27, 7.107], [10.555, 6.614, 8.04], [4.345, 5.159, 10.351], [2.351, 5.275, 1.926], [0.029, 0.671, 8.529], [8.867, 7.395, 9.917], [4.5, 8.101, 0.61], [8.053, 4.422, 3.144], [3.396, 0.004, 4.306], [3.812, 4.58, 6.295], [3.591, 2.842, 1.541], [0.773, 6.249, 10.45], [1.101, 3.171, 2.403], [4.867, 8.538, 8.797], [7.957, 7.015, 3.366], [9.148, 5.901, 1.193], [3.763, 9.084, 6.35], [1.931, 4.951, 8.377], [3.271, 10.182, 9.999], [3.234, 3.822, 3.96], [9.873, 1.432, 3.215], [4.804, 8.506, 3.249], [8.048, 6.894, 7.539], [5.99, 3.425, 6.898], [10.405, 5.644, 3.243], [4.401, 1.107, 6.49], [7.204, 1.244, 6.3], [0.384, 9.257, 10.227], [8.689, 10.549, 10.211], [10.486, 1.095, 5.833], [8.853, 10.048, 4.544], [5.277, 5.782, 2.175]], "Si": [[8.251, 5.944, 10.458], [0.817, 8.625, 3.314], [0.1, 1.978, 1.862], [7.422, 2.482, 7.308], [2.66, 3.785, 2.437], [9.255, 7.574, 8.323], [9.986, 10.111, 9.348], [5.556, 5.085, 0.688], [0.189, 6.073, 4.766], [3.42, 10.604, 5.928], [4.655, 10.151, 3.3], [0.755, 1.165, 7.16], [8.839, 5.742, 2.817], [10.155, 0.343, 4.443], [1.291, 6.323, 8.941], [4.68, 9.333, 10.235], [2.962, 5.059, 5.002], [1.955, 3.373, 8.778], [5.372, 4.935, 6.602], [7.331, 10.48, 0.503]]}}, "structure_relaxed_by_dft": {"cubic_cell_side_angstrom": 10.619, "positions_angstrom": {"Mg": [[1.909, 9.749, 0.798], [2.622, 1.816, 0.154], [6.227, 7.779, 7.645], [7.688, 6.758, 5.415], [5.37, 2.005, 1.78], [10.363, 7.666, 0.638], [4.949, 2.04, 8.123], [6.022, 7.666, 1.78], [7.162, 10.097, 5.532], [4.714, 7.81, 5.088], [0.644, 4.615, 0.909], [2.944, 9.168, 8.114], [5.656, 1.729, 5.051], [8.388, 8.892, 3.038], [9.231, 5.006, 7.437], [3.407, 6.9, 2.408], [7.898, 2.853, 10.371], [7.987, 2.513, 2.659], [6.091, 4.593, 3.558], [4.173, 6.684, 9.259]], "O": [[1.241, 3.238, 10.189], [3.347, 2.532, 9.01], [1.245, 2.679, 7.45], [5.964, 10.607, 4.096], [2.4, 7.442, 8.716], [0.791, 10.087, 3.99], [6.523, 8.301, 5.822], [2.009, 0.128, 6.846], [7.339, 9.155, 1.467], [7.24, 1.271, 1.232], [6.14, 5.498, 5.314], [5.344, 6.051, 7.757], [6.674, 6.258, 0.17], [10.118, 8.474, 2.364], [1.367, 5.106, 5.331], [9.517, 2.772, 1.107], [3.507, 6.409, 4.421], [2.028, 8.399, 2.262], [1.065, 0.875, 1.154], [0.748, 7.578, 4.583], [9.423, 9.134, 8.058], [6.104, 2.679, 3.477], [6.924, 2.1, 8.797], [8.544, 4.701, 9.479], [6.355, 3.681, 0.793], [4.461, 0.175, 1.828], [9.476, 5.908, 5.624], [5.99, 10.295, 10.182], [8.751, 3.26, 7.065], [10.54, 6.611, 8.02], [4.295, 5.142, 10.322], [2.342, 5.25, 1.939], [0.041, 0.686, 8.514], [8.834, 7.387, 9.883], [4.483, 8.076, 0.569], [8.022, 4.407, 3.159], [3.4, 0.025, 4.258], [3.8, 4.551, 6.304], [3.584, 2.81, 1.535], [0.759, 6.23, 10.441], [1.099, 3.145, 2.413], [4.85, 8.571, 8.748], [7.908, 6.999, 3.363], [9.088, 5.899, 1.193], [3.73, 9.042, 6.295], [1.936, 4.953, 8.362], [3.246, 10.194, 9.97], [3.234, 3.782, 3.962], [9.833, 1.411, 3.199], [4.789, 8.465, 3.221], [8.024, 6.872, 7.514], [5.983, 3.421, 6.916], [10.376, 5.639, 3.226], [4.392, 1.088, 6.465], [7.173, 1.244, 6.279], [0.379, 9.216, 10.194], [8.669, 10.535, 10.176], [10.449, 1.118, 5.817], [8.836, 10.003, 4.553], [5.259, 5.757, 2.165]], "Si": [[8.215, 5.934, 10.417], [0.813, 8.603, 3.314], [0.096, 1.963, 1.856], [7.418, 2.478, 7.289], [2.657, 3.755, 2.436], [9.232, 7.563, 8.289], [9.964, 10.089, 9.317], [5.52, 5.057, 0.674], [0.194, 6.051, 4.756], [3.401, 10.569, 5.884], [4.656, 10.113, 3.264], [0.756, 1.183, 7.138], [8.801, 5.73, 2.816], [10.127, 0.34, 4.44], [1.298, 6.318, 8.937], [4.66, 9.349, 10.201], [2.956, 5.021, 5.002], [1.974, 3.374, 8.758], [5.355, 4.923, 6.619], [7.316, 10.459, 0.498]]}}, "run_times": ["melt and quench on the learned potential PET-MAD-S 1.6, 6 runs (100 atoms): 4,687 to 4,947 s each on 4 vCPUs (AMD EPYC).", "r²SCAN+rVV10 relaxation in VASP, 6 runs (100 atoms): 198 to 355 s each on 16 vCPUs (AMD EPYC, Intel Xeon).", "r²SCAN response to a field in VASP, 4 runs (100 atoms): 458 to 1,205 s each on 16 vCPUs (AMD EPYC, Intel Xeon).", "r²SCAN+rVV10 force constants in VASP, 4 runs (100 atoms): 346 to 596 s each on 16 vCPUs (AMD EPYC, Intel Xeon).", "r²SCAN+rVV10 elastic constants in VASP, 6 runs (100 atoms): 401 to 882 s each on 16 vCPUs (AMD EPYC, Intel Xeon).", "HSE06 levels in VASP, 4 runs (100 atoms): 88 to 197 s each on 16 vCPUs (AMD EPYC, Intel Xeon).", "r²SCAN optical spectrum in VASP, 4 runs (100 atoms): 349 to 568 s each on 16 vCPUs (AMD EPYC, Intel Xeon)."]}